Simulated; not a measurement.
{"formula": "Lu2O3", "space_group": "P-3m1", "property": "refractive index and optical absorption", "method": {"name": "r²SCAN by independent particles, moved to HSE06's gap, without excitons, local fields, phonons or spin–orbit coupling", "program": "dft", "known_error": "In our tests on 54 crystals with direct gaps over 1.2 eV, it missed the refractive index measured below the gap by 3% on average, while Abbe numbers were about a quarter too high, and absorption near the edge was often only half the measured."}, "notes": ["r²SCAN puts lutetium's filled 4f level too high, so it may form the valence top here or mix into it, where a real crystal's doesn't.", "The remaining notes are on the crystal's structure and ground state.", "The gap in r²SCAN is typically 20 to 30% too narrow, by our tests."], "caution": "Some of these results are doubtful; see the notes after them.", "structure": {"cell": {"a": 3.566, "c": 5.756}, "sites": [["Lu", "2d", "1/3", "2/3", 0.2494], ["O", "1a", 0, 0, 0], ["O", "2d", "1/3", "2/3", 0.6461]], "relaxed_in": "r²SCAN", "starting_structure": "a calculated one from the Materials Project"}, "values": {"refractive_index_at_long_wavelengths": 2.02, "electronic_permittivity": 4.1, "refractive_index_at_589_nm": 2.06, "refractive_index_at_589_nm_by_polarisation": {"across c": 2.07, "along c": 2.03}, "birefringence_at_long_wavelengths": 0.042, "birefringence_at_589_nm": 0.042, "abbe_number": 47, "onset_of_direct_absorption_at_1_per_μm_eV": 5.6, "onset_above_band_gap_eV": 0.06, "onset_of_direct_absorption_at_10_per_μm_eV": 6.32, "direct_absorption_at_589_nm_per_μm": 0, "efficiency_of_an_ideal_solar_cell_0.5_μm_thick_by_direct_absorption_percent": 0.0}, "measured": ["Measured on Lu2O3 (Ia-3): electronic permittivity 4.", "Measured on Lu2O3 (Ia-3): refractive index 1.93 (ceramic, at 532 nm).", "Measured on Lu2O3 (Ia-3): refractive index 1.9349 (at 589 nm).", "Measured on Lu2O3 (C, Ia-3): refractive index 1.927 (at 589 nm).", "Measured on Lu2O3 (Ia-3): refractive index 1.9349 (single crystal, at 589.3 nm, small-prism refractometry).", "Measured on Lu2O3 (Ia-3): refractive index 1.91 (polycrystal, at 1060 nm, prism method)."], "ground_state": {"method": "r²SCAN", "program": "dft", "energy_above_hull_meV_per_atom": 81, "magnetic_order": "none"}, "notes_on_the_results": {"notes": ["Every transition is moved up by 1.01 eV, which makes the least direct gap 5.53 eV, as in HSE06. That is also its band gap.", "The transition across r²SCAN's least direct gap, at Γ, is allowed: its Kane energy 2|p|²/m is 2.86 eV, as a mean over polarisations (0.00 across c and 8.6 along c).", "Some polarisation reaches 1 per μm at 5.54 eV, and at 5.99 eV all of them do, a spread of 0.45 eV. By axis, it is first reached at 5.99 eV across c and 5.54 eV along c.", "Up to 13 eV, the mean ε₂, smoothed by 0.1 eV, has peaks of 6.7 at 9.4 eV, 6.3 at 11.0 eV and 6.2 at 11.8 eV.", "Spin–orbit coupling, which is left out, narrows the band gap by 0.07 eV, and may move the onsets by as much.", "The onsets share the error of HSE06's gap. In our tests on crystals other than halides to which it gave 4 to 6 eV, HSE06 missed 14 measured band gaps by 0.4 eV on average, nearly always too narrow, and 28 edges of absorption by as much, either way.", "The remaining notes are on the crystal's structure and ground state.", "The crystal lies 81 meV per atom above another structure of this formula, a measured one (COD 1537844) in space group Ia-3."]}, "run_times": {"this_property": ["HSE06 single point with band energies (5 atoms, 108 k-points, bands at 3 k-points): 8 s on 16 vCPUs (AMD EPYC).", "r²SCAN single point with independent-particle optics (5 atoms, 288 k-points, 59 bands, k·p interpolation between the k-points): 22 s on 4 vCPUs (AMD EPYC).", "r²SCAN single point with independent-particle optics (5 atoms, 288 k-points, 1 k-point for the optics, 20 empty bands): 7 s on 4 vCPUs (AMD EPYC).", "Together these used 4.1 vCPU-minutes."]}}